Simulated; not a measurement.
{"formula": "C8H16CuN2O5", "space_group": "Pmmn", "property": "band gap and magnetic moments under pressure", "method": {"name": "r²SCAN+rVV10, from cells of slightly less and more volume with the shape and atoms relaxed, at 0 K", "program": "dft", "known_error": "In our tests of r²SCAN on nine mostly stiff crystals without moments, the gap's dE/d ln V was on average 1.0 eV from the measured one and its dE/dP 7 meV per GPa, though a soft crystal's error per GPa can be many times that, and those tests say nothing of a magnet's slopes."}, "notes": ["The remaining notes are on the crystal's structure and ground state.", "r²SCAN binds monovalent Cu in oxides too weakly against divalent Cu and the metal, by about 0.1 eV for each Cu atom in our test against measurement. So it makes Cu₂O unstable against CuO and Cu, though the real one is stable.", "Without a U, the gap in r²SCAN+rVV10 of a compound with moments on an open d shell can be several times too narrow.", "r²SCAN+rVV10 can choose the wrong magnetic order, or give one to a crystal that really has none."], "caution": "Some of these results are doubtful; see the notes after them.", "values": {"gap_slope_with_pressure_meV_per_GPa": null, "gap_slope_with_log_volume_eV": null, "least_direct_gap_slope_with_log_volume_eV": null, "log_moment_slope_with_log_volume": null, "hydrostatic_bulk_modulus_GPa": null}, "structure": {"origin_choice": 2, "cell": {"a": 6.731, "b": 11.787, "c": 6.244}, "sites": [["N", "4f", 0.5583, 0.25, 0.1601], ["H", "4e", 0.25, 0.1833, 0.7184], ["H", "4e", 0.25, 0.5644, 0.3576], ["H", "8g", 0.0731, 0.6497, 0.1134], ["H", "8g", 0.0807, 0.5732, 0.8707], ["H", "8g", 0.0749, 0.6751, 0.5381], ["Cu", "2a", 0.25, 0.25, 0.1666], ["C", "4e", 0.25, 0.0282, 0.3859], ["C", "4f", 0.6348, 0.25, 0.3821], ["C", "8g", 0.1353, 0.6483, 0.9523], ["O", "2a", 0.25, 0.25, 0.8126], ["O", "4e", 0.25, 0.0613, 0.5744], ["O", "4e", 0.25, 0.0855, 0.2143]], "relaxed_in": "r²SCAN+rVV10", "starting_structure": "a measured one from the Crystallography Open Database"}, "ground_state": {"method": "r²SCAN+rVV10", "program": "dft", "energy_above_hull_meV_per_atom": 181, "band_gap_eV": 1.53, "magnetic_order": "antiferromagnetic"}, "notes_on_the_results": {"notes": ["Under pressure the cell has a strain that costs next to nothing, so no slope is given.", "Its elastic constants didn't settle whether the structure is mechanically stable, and these results are for it with its symmetry kept.", "The remaining notes are on the crystal's structure and ground state.", "Its volume ends 6% smaller than in the measured structure from which it began. The calculation leaves out thermal and zero-point expansion."]}, "run_times": {"this_property": ["r²SCAN+rVV10 relaxation in a fixed cell, 5 runs (128 atoms, 54 k-points, spin-polarised): from 2.6 min (3 steps) to 7.0 min (9 steps) on 16 vCPUs (AMD EPYC), summing to 28 min."]}}